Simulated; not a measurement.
{"title": "A matched pair for the selective deposition of HfO₂: Hf(NEtMe)₄, with SiMe₂(NMe₂)₂ as the inhibitor, on W(110) and on Si₃N₄", "precursor": "Hf(NEtMe)₄ [tetrakis(ethylmethylamido)hafnium]", "inhibitor": "SiMe₂(NMe₂)₂ [bis(dimethylamino)dimethylsilane]", "co-reactant": "H₂O [water]", "series": ["Selective deposition: each precursor, after SiMe₂(NMe₂)₂ [bis(dimethylamino)dimethylsilane], on two surfaces. The first is bare W(110), and the second is amorphous Si₃N₄ with 4.3 NH₂ and 4.3 NH per nm²", "Selective deposition: Hf(NEtMe)₄ [tetrakis(ethylmethylamido)hafnium], after each inhibitor, on two surfaces. The first is bare W(110), and the second is amorphous Si₃N₄ with 4.3 NH₂ and 4.3 NH per nm²"], "method": "Plane-wave PAW DFT, on periodic slabs. Learned potentials quenched any glass and proposed the poses and paths, and r²SCAN+rVV10 refined the lowest, so it gives the structures, bond lengths and charges. The other functionals' energies are single points on those structures, with hybrids only where the slab has a gap. A lower pose or path may exist, and only a few sorts of first reaction were searched. On a layer those were up to three sorts at what is left of the surface, and one attack on the inhibitor.", "known_errors": "Such calculations failed our test of whether they predict a measured selectivity. A kinetic rule, which we fixed beforehand, turned their energies into a call of growth on one surface, on the other, or with no selectivity. It was right for 22 of 50 published cases (44%), where always saying “no selectivity” is right for 25. Of the 25 selective cases it got 6 and had 3 backwards, and it called 9 of the other 25 selective. Where all the functionals agreed it was right for 19 of 38. On 24 further cases it got 11, as does that same guess. This tests the slabs, the energies and that rule together, and says nothing of any one energy's accuracy. The simpler comparisons of rates that are given here weren't tested themselves, and neither they nor the methods' agreement should be read as a forecast of whether or where a film grows. Each surface is one small, ideal patch, which is taken to stay as it is. A rate is that of the most reactive site that was found, however scarce, so a face with few such sites can seem as reactive as one with many. Steps, grain boundaries, dirt, later reactions, the precursor's decomposition in the gas and the growth of nuclei are left out, so a ratio of first steps' rates isn't a film's selectivity. This method's transition states missed our check against measurements: r²SCAN+rVV10 put 18 of 19, mostly of small molecules on silicon and metals, lower against the gas than experiments do, and was off by 0.38 eV on average (76% of their mean size, or 3.7 decades in a rate at 250 °C), and rev-vdW-DF2 by 0.30 eV (59%). A second check judged r²SCAN+rVV10's mean errors by pass marks that we fixed beforehand. Its measurements are mostly of small molecules, and its desorptions mostly of weakly bound ones, near 200 K. The 55 free-energy barriers to desorption from metals were 22% off, mostly too high, which passes, but is no better than guessing one value for all (rev-vdW-DF2 was 30% off, mostly too low, and misses). Without Au and Ag r²SCAN+rVV10's error is 32%, which would miss. The 31 on bare oxides and graphite were 18% off, which passes (rev-vdW-DF2 was 29% off, and misses). The 20 prefactors of desorption were 1.5 decades off, mostly too high, which only just passes, but is no better than guessing one value for all. The 16 free-energy barriers to a first reaction on metals were 26% off, mostly too low, which misses (rev-vdW-DF2 was 26% off, mostly too low, and misses). The 14 free-energy barriers to a layer's decomposition on metals were 51% off, mostly too high, which misses, and is no better than guessing one value for all (rev-vdW-DF2 was 50% off, and misses). The worst was four times too high, in a perfect layer that left its fragments no free site, and 3 more layers gave no value. The 10 chances that a precursor reacts at a collision were 4.2 decades off, too high in 8, which misses, and is no better than guessing one value for all (rev-vdW-DF2 was 4.0 decades off, too high in 8, and misses). About half of those references are our estimates from the dose that saturates a face, whereas the calculation is for its best site. The 12 chances that H₂ or CH₄ reacts at a collision with a metal were 1.6 decades off, too high in 12, which passes (rev-vdW-DF2 was 1.0 decades off, too high in 10, and passes). The 43 full layers' densities were 27% off, which misses. On metals the outcome was right for 42 of 43 molecules that react on heating, and 18 of 27 that leave whole, which misses. Another 5 of its slowest cases hadn't ended. No rate was checked for a precursor of Mo, Ru or Hf, on a native oxide, or for any precursor on a layer. The Si₃N₄ slab isn't in its lowest form. The values here count from the slab as it was prepared, unless they say otherwise.", "definitions": "Energies are electronic ones, in eV, with no zero-point term. A binding energy, a top and a reaction energy count from the surface and the molecule apart, and are negative where they lie lower. A reaction's top is its highest saddle, or what stands in for one, and its products may lie higher still. Its barrier is that top above the whole molecule's bound state, as it's given. No barrier was searched between that state and the gas or a path's start, so the desorption barrier is taken as the binding's size. A reaction's values are those of the site where its path was followed, and its product may lie lower at another. A table of the fastest reaction's rates takes each method's own fastest at each temperature. But on a layer each reaction's way in from the gas was followed too, and gives the top where it's the harder step. A layer's loss counts from the intact layer, with any co-reactant apart. It's that of one of the better-held molecules, so a weaker one may go sooner, and the last ones later. A method that has no value for it is given r²SCAN+rVV10's in the fates. Those and the uptakes are a freshly dosed layer's, before any co-reactant. A star marks what is bound to the surface, and ·H a molecule or ligand that has taken up a hydrogen.", "rates": {"about": "Rates are by transition-state theory, from each named method's energies on r²SCAN+rVV10's structures, with a value for each temperature. The spread is the range of the methods' logarithms. rev-vdW-DF2 and optB88-vdW are close kin, so their agreement shows little. Gases are ideal, with their translation, rigid rotation, symmetry number and spin. Calculated vibrations are r²SCAN+rVV10's harmonic ones, of the whole molecule and of the surface's light atoms that it engages. A small imaginary one counts as real, and any under 50 cm⁻¹ is raised to that. Estimated vibrations come from a rule of ours, which turns a gas's rigid motions into soft vibrations and is fitted to calculated ones, so their prefactors are only typical ones. On 919 calculated states, most of them outside that fit, it misses the free energy's thermal part by 12% on average (about 13-fold in a rate at 280 °C), and by far more with bulky ligands, so it's shifted to match a like calculated state where there is one. For a bulky precursor that is bonded or reacting on an insulator's layer, that shift instead comes from fits of ours to how tightly its structure is held, made on about 4,000 calculated states. With each face left out in turn, they miss those states' thermal part by 5% on average (about threefold in a rate at 250 °C). They're less sure in the most crowded states, and at a top that is no saddle. On a conductor's layer the same fits are used, and are less sure, since they were made on insulators. They're corrected there by half of their mean miss on the clean face, for that precursor or else for others. Every site is taken to cover 0.2 nm², to match the calculated one, to ignore its neighbours and to trap each molecule that strikes it while it's empty. Desorption follows from that by detailed balance. “At once” marks a constant over kT/h, about 10¹³ s⁻¹, where this theory fails and no spread is given. A reaction's rate is how fast an unreacted site is converted for good, if that were its only reaction. A product can fall back until its by-product leaves, or until a further step uses it up, which is assumed to take a second. Only the time that a site spends unreacted is counted, so a rate can exceed that step's. A layer's group that leaves as a molecule counts as lost only once it's in the gas. An H atom that splits off an arriving molecule on a metal is assumed not to return. The rate includes the wait for a molecule, so it can't exceed the collisions, and methods that all reach that limit may still differ on the barrier. Tunnelling, other conformers and a weakly bound molecule's free gliding are left out, so the spread isn't the whole error. These are single steps on an ideal face, and not rates of growth.", "celsius": [150, 250, 350], "pressures_Pa": {"precursor": 10, "inhibitor": 100, "co-reactant": 100}}, "surfaces": {"W(110)": {"is": "bare W(110)", "work_function_eV": {"r²SCAN+rVV10": 4.99}}, "Si₃N₄": {"is": "amorphous Si₃N₄ with 4.3 NH₂ and 4.3 NH per nm²", "note": "This is one patch of 1.2 nm² of one glass, whose sites differ from each other and from other patches'. Its top has tetrahedra that share an edge, which may be unusually reactive.", "slab's_band_edges_from_the_vacuum_eV": {"r²SCAN+rVV10": {"highest_filled": -4.53, "lowest_empty": -0.76}, "HSE06-D3(BJ)": {"highest_filled": -5.15, "lowest_empty": -0.75}}}}, "precursor_on_the_clean_surfaces": {"W(110)": {"cell": "1.13 nm², 64 atoms before the gas, 3×3 k-points and 510 eV", "doubts": ["Some of these results are doubtful; see the notes after them."], "whole_molecule": {"held_by": "3 bonds between its Hf and the face's W and 3 bonds between its N and the face's W", "shortest_distances_Å": {"its Hf to the face's W": 3.0, "its N to the face's W": 2.31}, "its_most_stretched_bond": "Hf–N, by 7%", "bader_charge_of_the_bound_molecule_e": -0.41, "binding_energy_eV": {"r²SCAN+rVV10": -3.84, "rev-vdW-DF2": -3.23, "optB88-vdW": -3.2, "spread": "0.64 eV (17%)"}, "vibrations": "calculated", "desorption": {"log10_prefactor_per_second_at_250_C": 23.9, "log10_rate_constant_per_second": {"r²SCAN+rVV10": [-21.7, -12.9, -7.0], "rev-vdW-DF2": [-14.5, -7.1, -2.2], "optB88-vdW": [-14.1, -6.8, -1.9], "spread": [7.6, 6.1, 5.1]}}}, "fastest_reaction_by_r²SCAN+rVV10_at_250_C": {"equation": "Hf(NEtMe)₄ → C₁₂H₃₁HfN₄* + H*, by C–H scission", "doubts": ["Some of these results are doubtful; see the notes after them."], "sort": "scission of one of its C–H bonds", "lengths_at_its_top_Å": {"C–H, parting": 1.49}, "bader_charge_of_the_gas's_atoms_at_its_end_e": -1.27, "barrier_eV": {"r²SCAN+rVV10": 0.43, "rev-vdW-DF2": 0.41, "optB88-vdW": 0.48, "spread": "0.07 eV (16%)"}, "top_eV": {"r²SCAN+rVV10": -3.41, "rev-vdW-DF2": -2.83, "optB88-vdW": -2.72, "spread": "0.69 eV (20%)"}, "reaction_energy_eV": {"r²SCAN+rVV10": -4.76, "rev-vdW-DF2": -4.0, "optB88-vdW": -3.85, "spread": "0.91 eV (19%)"}, "vibrations": "calculated", "log10_prefactor_per_second_at_250_C": 12.9, "notes_on_the_results": {"doubts": ["On its path the molecule comes near its periodic image, so the values include that contact."]}}, "log10_rate_of_the_fastest_reaction_per_site_per_second": {"r²SCAN+rVV10": [4.1, 4.1, 4.0], "rev-vdW-DF2": [4.1, 4.1, 4.0], "optB88-vdW": [4.1, 4.1, 4.0], "spread": [0.0, 0.0, 0.0]}, "other_reactions": [{"equation": "Hf(NEtMe)₄ → Hf(NEtMe)₃* + NEtMe*", "doubts": ["Some of these results are doubtful; see the notes after them."], "r²SCAN+rVV10": {"reaction_energy_eV": -3.97}, "notes_on_the_results": {"doubts": ["At 250 °C its product mostly falls back.", "On its path the molecule comes near its periodic image, so the values include that contact.", "Its reaction energy is that of a lower form of the product, to which no way was calculated."]}}], "notes_on_the_results": {"doubts": ["The bound molecule comes within 2.4 Å of its periodic image, so its energy includes that contact."]}}, "Si₃N₄": {"cell": "2.33 nm², 210 atoms before the gas, 1×1 k-points and 510 eV", "whole_molecule": {"held_by": "1 bond between its Hf and the face's N and 1 hydrogen bond between its N and the face's H", "shortest_distances_Å": {"its Hf to the face's N": 2.6, "its N to the face's H": 2.13}, "bader_charge_of_the_bound_molecule_e": -0.02, "binding_energy_eV": {"r²SCAN+rVV10": -1.25, "rev-vdW-DF2": -0.99, "optB88-vdW": -1.36, "HSE06-D3(BJ)": -1.36, "ωB97M-V": -1.38, "spread": "0.39 eV (31%)"}, "vibrations": "calculated", "desorption": {"log10_prefactor_per_second_at_250_C": 21.3, "log10_rate_constant_per_second": {"r²SCAN+rVV10": [7.7, 10.4, 12.1], "rev-vdW-DF2": [10.9, 12.9, "at once"], "optB88-vdW": [6.4, 9.3, 11.2], "HSE06-D3(BJ)": [6.4, 9.3, 11.2], "ωB97M-V": [6.2, 9.1, 11.1], "spread": [4.7, 3.8, null]}}}, "fastest_reaction_by_r²SCAN+rVV10_at_250_C": {"equation": "N–H* + Hf(NEtMe)₄ → N–Hf(NEtMe)₃* + HNEtMe", "sort": "exchange of its NEtMe with the face's N–H", "lengths_at_its_top_Å": {"N–H, parting": 1.29, "H–N, forming": 1.33, "Hf–N, forming": 2.39}, "barrier_eV": {"r²SCAN+rVV10": 0.48, "rev-vdW-DF2": 0.4, "optB88-vdW": 0.41, "HSE06-D3(BJ)": 0.46, "ωB97M-V": 0.57, "spread": "0.17 eV (35%)"}, "top_eV": {"r²SCAN+rVV10": -0.77, "rev-vdW-DF2": -0.58, "optB88-vdW": -0.95, "HSE06-D3(BJ)": -0.9, "ωB97M-V": -0.81, "spread": "0.37 eV (48%)"}, "reaction_energy_with_the_by_product_in_the_gas_eV": {"r²SCAN+rVV10": -0.68, "rev-vdW-DF2": -0.57, "optB88-vdW": -0.83, "HSE06-D3(BJ)": -0.92, "ωB97M-V": -0.81, "spread": "0.35 eV (51%)"}, "the_same_with_the_product_settled_to_a_lower_form_which_the_rates_do_not_use_eV": {"r²SCAN+rVV10": -0.99, "rev-vdW-DF2": -0.86, "optB88-vdW": -1.12, "HSE06-D3(BJ)": -1.21, "ωB97M-V": -1.11, "spread": "0.35 eV (35%)"}, "desorption_barrier_of_the_by_product_eV": {"r²SCAN+rVV10": 0.59, "rev-vdW-DF2": 0.47, "optB88-vdW": 0.63, "HSE06-D3(BJ)": 0.5, "ωB97M-V": 0.66, "spread": "0.19 eV (32%)"}, "vibrations": "calculated", "log10_prefactor_per_second_at_250_C": 12.5}, "log10_rate_of_the_fastest_reaction_per_site_per_second": {"r²SCAN+rVV10": [3.8, 2.3, 1.2], "rev-vdW-DF2": [1.9, 0.6, -0.3], "optB88-vdW": [4.1, 3.8, 2.7], "HSE06-D3(BJ)": [4.1, 3.5, 2.3], "ωB97M-V": [4.0, 2.7, 1.5], "spread": [2.2, 3.2, 3.0]}, "other_reactions": [{"equation": "Hf(NEtMe)₄ → HfC₁₂H₃₂N₄*, with new covalent bonds, with further changes of bonds", "doubts": ["Some of these results are doubtful; see the notes after them."], "r²SCAN+rVV10": {"reaction_energy_eV": -2.15}, "notes_on_the_results": {"doubts": ["Bonds other than its own changed too, and the energies include that.", "Its reaction energy is that of a lower form of the product, to which no way was calculated."]}}]}}, "inhibitor_on_the_clean_surfaces": {"W(110)": {"cell": "1.13 nm², 64 atoms before the gas, 3×3 k-points and 510 eV", "whole_molecule": {"held_by": "2 bonds between its N and the face's W", "shortest_distances_Å": {"its N to the face's W": 2.38}, "its_most_stretched_bond": "Si–N, by 5%", "bader_charge_of_the_bound_molecule_e": -0.11, "binding_energy_eV": {"r²SCAN+rVV10": -1.95, "rev-vdW-DF2": -1.6, "optB88-vdW": -1.61, "spread": "0.35 eV (18%)"}, "vibrations": "calculated", "desorption": {"log10_prefactor_per_second_at_250_C": 20.9, "log10_rate_constant_per_second": {"r²SCAN+rVV10": [-1.4, 2.9, 5.7], "rev-vdW-DF2": [2.7, 6.2, 8.5], "optB88-vdW": [2.5, 6.1, 8.4], "spread": [4.1, 3.3, 2.8]}}}, "fastest_reaction_by_r²SCAN+rVV10_at_250_C": {"equation": "SiMe₂(NMe₂)₂ → C₆H₁₇N₂Si* + H*, by C–H scission", "sort": "scission of one of its C–H bonds", "lengths_at_its_top_Å": {"C–H, parting": 1.41}, "bader_charge_of_the_gas's_atoms_at_its_end_e": -0.96, "barrier_eV": {"r²SCAN+rVV10": 0.21, "rev-vdW-DF2": 0.23, "optB88-vdW": 0.34, "spread": "0.13 eV (62%)"}, "top_eV": {"r²SCAN+rVV10": -1.74, "rev-vdW-DF2": -1.37, "optB88-vdW": -1.27, "spread": "0.47 eV (27%)"}, "vibrations": "calculated and estimated", "log10_prefactor_per_second_at_250_C": 12.4}, "log10_rate_of_the_fastest_reaction_per_site_per_second": {"r²SCAN+rVV10": [5.3, 5.3, 5.2], "rev-vdW-DF2": [5.3, 5.3, 5.2], "optB88-vdW": [5.3, 5.3, 5.2], "spread": [0.0, 0.0, 0.0]}, "other_reactions": [{"equation": "SiMe₂(NMe₂)₂ → SiMe₂(NMe₂)* + NMe₂*", "doubts": ["Some of these results are doubtful; see the notes after them."], "notes_on_the_results": {"doubts": ["On its path the molecule comes near its periodic image, so the values include that contact.", "Its reaction energy is that of a lower form of the product, to which no way was calculated."]}}]}, "Si₃N₄": {"cell": "1.16 nm², 105 atoms before the gas, 1×1 k-points and 510 eV", "whole_molecule": {"held_by": "1 hydrogen bond between its N and the face's H", "shortest_distances_Å": {"its N to the face's H": 2.31}, "bader_charge_of_the_bound_molecule_e": 0.0, "binding_energy_eV": {"r²SCAN+rVV10": -0.75, "rev-vdW-DF2": -0.66, "optB88-vdW": -0.92, "HSE06-D3(BJ)": -0.81, "ωB97M-V": -0.87, "spread": "0.26 eV (35%)"}, "vibrations": "calculated", "desorption": {"log10_prefactor_per_second_at_250_C": 18.2, "log10_rate_constant_per_second": {"r²SCAN+rVV10": [10.6, 12.0, 13.0], "rev-vdW-DF2": [11.7, 12.9, "at once"], "optB88-vdW": [8.6, 10.4, 11.7], "HSE06-D3(BJ)": [9.9, 11.5, 12.5], "ωB97M-V": [9.2, 11.0, 12.1], "spread": [3.1, 2.5, null]}}}, "fastest_reaction_by_r²SCAN+rVV10_at_250_C": {"equation": "N–H* + SiMe₂(NMe₂)₂ → N–SiMe₂(NMe₂)* + HNMe₂", "sort": "exchange of its NMe₂ with the face's N–H", "lengths_at_its_top_Å": {"N–H, parting": 1.69, "H–N, forming": 1.07, "Si–N, forming": 2.45}, "barrier_eV": {"r²SCAN+rVV10": 1.43, "rev-vdW-DF2": 1.38, "optB88-vdW": 1.43, "HSE06-D3(BJ)": 1.43, "ωB97M-V": 1.49, "spread": "0.11 eV (8%)"}, "top_eV": {"r²SCAN+rVV10": 0.68, "rev-vdW-DF2": 0.72, "optB88-vdW": 0.5, "HSE06-D3(BJ)": 0.61, "ωB97M-V": 0.62, "spread": "0.22 eV (32%)"}, "reaction_energy_with_the_by_product_in_the_gas_eV": {"r²SCAN+rVV10": -0.47, "rev-vdW-DF2": -0.41, "optB88-vdW": -0.56, "HSE06-D3(BJ)": -0.62, "ωB97M-V": -0.55, "spread": "0.21 eV (45%)"}, "desorption_barrier_of_the_by_product_eV": {"r²SCAN+rVV10": 0.43, "rev-vdW-DF2": 0.41, "optB88-vdW": 0.52, "HSE06-D3(BJ)": 0.48, "ωB97M-V": 0.45, "spread": "0.11 eV (26%)"}, "vibrations": "calculated", "log10_prefactor_per_second_at_250_C": 11.3}, "log10_rate_of_the_fastest_reaction_per_site_per_second": {"r²SCAN+rVV10": [-10.9, -9.2, -8.0], "rev-vdW-DF2": [-11.4, -9.6, -8.3], "optB88-vdW": [-8.8, -7.5, -6.6], "HSE06-D3(BJ)": [-10.1, -8.6, -7.5], "ωB97M-V": [-10.3, -8.7, -7.6], "spread": [2.6, 2.1, 1.7]}}}, "inhibitor_layers": {"W(110)": {"form": "a layer of SiC₄H₁₂N and C₂H₆N from SiMe₂(NMe₂)₂, held by Si–W and N–W bonds (SiMe₂(NMe₂)₂ → SiC₄H₁₂N* + C₂H₆N*)", "molecules_in_the_cell": 2, "molecules_per_nm2": 1.3, "height_Å": 4.6, "bonds_to_the_face_of_its_largest_fragment": {"Si–W": {"for_each_molecule": 2.0, "mean_Å": 2.73}, "N–W": {"for_each_molecule": 1.0, "mean_Å": 2.28}}, "share_of_the_face_hidden_from_above": 0.83, "widest_opening_from_above_Å": 2.0, "widest_opening_with_one_missing_Å": 6.2, "energy_of_adding_the_first_eV": {"r²SCAN+rVV10": -3.34, "rev-vdW-DF2": -3.0, "optB88-vdW": -2.93, "spread": "0.41 eV (12%)"}, "loss_by_heat": {"equation": "C₄H₁₂NSi* → CH₃* + C₃H₉NSi*", "doubts": ["Only the scission of one of each molecule's Si–C bonds was searched. Its other bonds may part far sooner.", "Some of these results are doubtful; see the notes after them."], "top_eV": {"r²SCAN+rVV10": 0.74, "rev-vdW-DF2": 0.73, "optB88-vdW": 0.76, "spread": "0.03 eV (4%)"}, "reaction_energy_eV": {"r²SCAN+rVV10": 0.48, "rev-vdW-DF2": 0.46, "optB88-vdW": 0.49, "spread": "0.03 eV (6%)"}, "vibrations": "calculated and estimated", "log10_rate_of_crossing_its_top_per_molecule_per_second": {"r²SCAN+rVV10": [4.2, 5.9, 7.0], "rev-vdW-DF2": [4.4, 6.0, 7.1], "optB88-vdW": [4.0, 5.7, 6.9], "spread": [0.4, 0.3, 0.2]}, "notes_on_the_results": {"doubts": ["By r²SCAN+rVV10 at 250 °C its product mostly falls back, so its rate of crossing is an upper limit on its decomposing by this path.", "In C₄H₁₂NSi* → CH₃* + C₃H₉NSi* nothing was followed to the gas. Its products lie where the path ended, which may be far above their lowest places. So the molecule may decompose nearly as fast as it crosses that top."]}}, "loss_by_H₂O": {"equation": "C₄H₁₂NSi* + H₂O → C₄H₁₃NOSi + H*", "doubts": ["Some of these results are doubtful; see the notes after them."], "top_eV": {"r²SCAN+rVV10": -0.08, "rev-vdW-DF2": 0.04, "optB88-vdW": 0.07, "spread": "0.15 eV"}, "reaction_energy_with_the_by_product_in_the_gas_eV": {"r²SCAN+rVV10": 0.48, "rev-vdW-DF2": 0.45, "optB88-vdW": 0.45, "spread": "0.03 eV (6%)"}, "vibrations": "calculated", "log10_rate_per_molecule_per_second": {"r²SCAN+rVV10": [-5.7, -0.9, 2.3], "rev-vdW-DF2": [-2.1, 1.9, 2.4], "optB88-vdW": [-2.4, 1.7, 2.1], "spread": [3.6, 2.8, 0.3]}, "notes_on_the_results": {"doubts": ["Its path passes through a minimum at -1.71 eV in r²SCAN+rVV10, and its rate includes the wait there, with another state's vibrations standing in for that minimum's.", "The layer is crowded, in that its weakest molecule gains 0.4 eV less than a lone one in r²SCAN+rVV10. Any one molecule's loss can relieve that, so a fast loss may only thin the layer."]}}}, "Si₃N₄": {"no_layer": "No layer was built, since by r²SCAN+rVV10 the whole molecule leaves within a second even at 100 °C, and no reaction that was found would leave a lasting product within an hour at 1 kPa and up to 400 °C."}}, "precursor_on_a_full_layer": {"W(110)": {"note": "These take the layer as given, though r²SCAN+rVV10 doesn't show it to stay at 150 or 250 or 350 °C.", "cell": "1.48 nm², with 138 atoms in the slab and its layer, 2×2 k-points and a cutoff of 510 eV", "whole_molecule": {"held_by": "no bond or hydrogen bond, going by distances", "shortest_distances_Å": {"its H to an inhibitor's H": 2.12}, "height_of_its_Hf_above_the_undisturbed_layer's_highest_heavy_atom_Å": 3.5, "bader_charge_of_the_bound_molecule_e": -0.01, "binding_energy_eV": {"r²SCAN+rVV10": -0.85, "rev-vdW-DF2": -0.73, "optB88-vdW": -1.07, "spread": "0.34 eV (40%)"}, "vibrations": "estimated", "desorption": {"log10_rate_constant_per_second": {"r²SCAN+rVV10": [11.7, "at once", "at once"], "rev-vdW-DF2": ["at once", "at once", "at once"], "optB88-vdW": [9.0, 11.2, 12.7]}}}, "fastest_reaction_by_r²SCAN+rVV10_at_250_C": {"equation": "Hf(NEtMe)₄ → C₁₂H₃₁HfN₄* + H*, by C–H scission", "doubts": ["Some of these results are doubtful; see the notes after them."], "sort": "scission of one of its C–H bonds", "lengths_at_its_top_Å": {"C–H, parting": 1.76}, "barrier_eV": {"r²SCAN+rVV10": 1.68, "rev-vdW-DF2": 1.75, "optB88-vdW": 1.85, "spread": "0.17 eV (10%)"}, "reaction_energy_eV": {"r²SCAN+rVV10": -0.04, "rev-vdW-DF2": 0.16, "optB88-vdW": -0.12, "spread": "0.28 eV"}, "vibrations": "estimated", "log10_prefactor_per_second_at_250_C": 13.0, "notes_on_the_results": {"doubts": ["By r²SCAN+rVV10 at 250 °C its H could return within a second, so its rate holds only if that H is carried off.", "Its saddle wasn't followed down to the reactants and the products.", "Its product has a HfC₁₂H₃₁N₄ with no bond to the face or the layer. Whether that would stay wasn't calculated."]}}, "log10_rate_of_the_fastest_reaction_per_site_per_second": {"r²SCAN+rVV10": [-12.3, -10.6, -9.5], "rev-vdW-DF2": [-14.4, -12.4, -11.0], "optB88-vdW": [-11.6, -10.1, -9.1], "spread": [2.8, 2.3, 1.9]}}}, "precursor_on_a_layer_with_one_molecule_missing": {"W(110)": {"note": "These take the layer as given, though r²SCAN+rVV10 doesn't show it to stay at 150 or 250 or 350 °C.", "cell": "1.48 nm², with 111 atoms in the slab and its layer, 2×2 k-points and a cutoff of 510 eV", "not_searched": ["No further reaction was searched, since in the learned potential the precursor reacts freely with the face itself."], "whole_molecule": {"held_by": "bonding of its N to the face's W and bonding of its Hf to the face's W", "shortest_distances_Å": {"its N to the face's W": 2.27, "its Hf to the face's W": 3.08}, "height_of_its_Hf_above_the_undisturbed_layer's_highest_heavy_atom_Å": -0.6, "bader_charge_of_the_bound_molecule_e": -0.29, "binding_energy_eV": {"r²SCAN+rVV10": -2.28, "rev-vdW-DF2": -1.73, "optB88-vdW": -1.85, "spread": "0.55 eV (24%)"}, "vibrations": "estimated", "desorption": {"log10_prefactor_per_second_at_250_C": 24.9, "log10_rate_constant_per_second": {"r²SCAN+rVV10": [-2.0, 3.2, 6.6], "rev-vdW-DF2": [4.5, 8.4, 11.1], "optB88-vdW": [3.1, 7.3, 10.1], "spread": [6.5, 5.2, 4.5]}}}, "fastest_reaction_by_r²SCAN+rVV10_at_250_C": {"equation": "Hf(NEtMe)₄ → C₁₂H₃₁HfN₄* + H*, by C–H scission", "sort": "scission of one of its C–H bonds", "lengths_at_its_top_Å": {"C–H, parting": 1.47}, "barrier_eV": {"r²SCAN+rVV10": 0.42, "rev-vdW-DF2": 0.38, "optB88-vdW": 0.43, "spread": "0.05 eV (12%)"}, "top_eV": {"r²SCAN+rVV10": -1.86, "rev-vdW-DF2": -1.35, "optB88-vdW": -1.42, "spread": "0.51 eV (27%)"}, "reaction_energy_eV": {"r²SCAN+rVV10": -3.11, "rev-vdW-DF2": -2.4, "optB88-vdW": -2.42, "spread": "0.71 eV (23%)"}, "vibrations": "estimated", "log10_prefactor_per_second_at_250_C": 13.4}, "log10_rate_of_the_fastest_reaction_per_site_per_second": {"r²SCAN+rVV10": [4.1, 4.1, 4.0], "rev-vdW-DF2": [4.1, 4.0, 3.5], "optB88-vdW": [4.1, 4.1, 3.8], "spread": [0.0, 0.1, 0.5]}}}, "comparison": {"about": "These are calculated steps on ideal slabs, and no forecast of whether or where a film grows, even where the methods agree. A rule that we built on such steps called 22 of 50 published cases of selective deposition rightly (44%), where always saying “no selectivity” gets 25. What follows comes from the same states as the rates above. The precursor's uptake is how often an empty site gains it for at least a second. Where the bound molecule stays that long, every collision is assumed to count, less any that a calculated saddle before that state turns back. Otherwise it's the collisions times the chance of its likeliest reaction that leaves its central atom there. It has a range where a product can fall back or carry that atom off, or where the whole molecule, if it ignored its neighbours, would fill most sites but leaves within a second, as the further step that uses that state up takes a second or no time. Where r²SCAN+rVV10 has a by-product leave within that second, its calculated exit is the further step, and gives no range. By our own criterion the inhibitor stays where a lone molecule takes the layer's form within 100 s at 100 Pa, and then can't return to the gas within a second. A form that loses an H to a metal, or an acidic one to a bare metallic nitride's N or a metal's adsorbed O (whose hop to the metal is assumed), stays instead unless it's over 0.2 eV uphill in free energy, with that H adsorbed or gone as H₂ at 0.1 Pa, and always where we lack the H's energy. The layer is then taken to be complete, unless heat removes one of its molecules, or takes one over the top of a scission on a metal (other than a β hydrogen's), within a second, which may only thin it, and the precursor then has no rate. Nor has it where a form that wouldn't last crosses such a top, or loses one of two fragments other than H, sooner than it returns to the gas. Otherwise, where no form stays the surface is taken to be clean, though a few molecules may still break there, and where only another form does, whose layer wasn't calculated, the precursor has no rate. A layer is full by our own cut-off on what a further molecule gains, and a missing molecule's site is as it was before the inhibitor came. Further bonds, cross-links and reactions of a molecule's leftover ligands are left out, and only a few sorts of loss were searched. A form that has given off a by-product is assumed not to return, though on a hydroxylated oxide it might, by taking a neighbouring OH's proton.", "the_inhibitor's_fate": {"W(110)": {"note": "These leave out a possible way of decomposing, which wasn't searched.", "r²SCAN+rVV10": ["thins or decomposes", "thins or decomposes", "thins or decomposes"], "rev-vdW-DF2": ["thins or decomposes", "thins or decomposes", "thins or decomposes"], "optB88-vdW": ["thins or decomposes", "thins or decomposes", "thins or decomposes"]}, "Si₃N₄": {"r²SCAN+rVV10": ["reacts too slowly to stay", "reacts too slowly to stay", "reacts too slowly to stay"], "rev-vdW-DF2": ["reacts too slowly to stay", "reacts too slowly to stay", "reacts too slowly to stay"], "optB88-vdW": ["reacts too slowly to stay", "reacts too slowly to stay", "reacts too slowly to stay"], "HSE06-D3(BJ)": ["reacts too slowly to stay", "reacts too slowly to stay", "reacts too slowly to stay"], "ωB97M-V": ["reacts too slowly to stay", "reacts too slowly to stay", "reacts too slowly to stay"]}}, "log10_of_the_precursor's_uptake_on_W(110)_over_that_on_Si₃N₄": {"without the inhibitor": {"r²SCAN+rVV10": [0.3, 1.7, 2.8], "rev-vdW-DF2": [2.2, 3.5, 4.3], "optB88-vdW": [0.0, 0.3, 1.3], "spread": [2.2, 3.2, 3.0]}}, "at_250_C": {"the inhibitor": "By r²SCAN+rVV10, on W(110) the inhibitor thins or decomposes, and on Si₃N₄ it reacts too slowly to stay. On W(110) heat breaks up a better-held molecule of the layer in very roughly 10^-6 s (C₄H₁₂NSi* → CH₃* + C₃H₉NSi*, +0.5 eV), though its fragments may rejoin. What that leaves can differ from the calculated gap. On W(110) H₂O removes a better-held molecule of the layer in about 10^1 s (C₄H₁₂NSi* + H₂O → C₄H₁₃NOSi + H*, +0.5 eV), which may only thin it, as it's crowded. What that leaves can differ from the calculated gap.", "without the inhibitor": "By r²SCAN+rVV10, on W(110) the precursor binds by 3.8 eV and stays, and is assumed to be taken up at every collision, which is an upper limit, as any barrier on its way in is left out. On Si₃N₄ the precursor is taken up by reacting (N–H* + Hf(NEtMe)₄ → N–Hf(NEtMe)₃* + HNEtMe), at about 10^2 s⁻¹. Its calculated uptake is at least tenfold faster on W(110) by r²SCAN+rVV10 and rev-vdW-DF2, but within tenfold on the two by optB88-vdW. It's over 1 s⁻¹ on both by all 3 methods."}}, "run_times": {"about": "Measured hours of all the calculations that this pair draws on, most of which other records share. A card is a GPU.", "programs": ["dft", "dft", "PET-MAD-S 1.6.0", "dft-python", "simple-dftd3 1.7"], "r²SCAN+rVV10": {"core_hours": 1739.89}, "rev-vdW-DF2": {"core_hours": 158.45}, "optB88-vdW": {"core_hours": 162.61}, "HSE06-D3(BJ)": {"core_hours": 13.9, "card_hours": 0.07}, "ωB97M-V": {"core_hours": 1.4, "card_hours": 0.28}, "searches, and other runs": {"core_hours": 495.84, "card_hours": 0.17}}}